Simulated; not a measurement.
{"formula": "Ti3Si2", "space_group": "P4/mbm", "property": "orbital make-up of the electronic states", "method": {"name": "r²SCAN, with Löwdin's projections of the states", "program": "our DFT code", "known_error": "In our tests on 61 crystals, our DFT code and VASP agreed within 0.05 eV on a centre and 1 point on a share nine times in ten, but another choice of orbitals often changes a share by 10 to 60% of itself, and typically moves a centre by 0.1 eV, or by 0.3 for an early metal's d and 0.7 for a metal's p."}, "notes": ["Our DFT code projects the states on free atoms' orbitals, made orthogonal by Löwdin's method, and our own script averages over energy, so counts and shares are approximate.", "A shell's centre is the mean energy of the middle 80% of its filled states, over all its element's atoms, and its marks are the means around their 10% and 90% points. Its count includes its share of the bonds, so a formally empty shell has one too.", "Energies are from the Fermi level, and states are counted down to −17 eV. A shell may have gaps between its marks, so its centre is a mean and needn't be a level. Weight in a distant band can pull a mark far out, and the centre too.", "Densities of states are of both spins, and are converged to about 5%, except beside narrow peaks and in dips. Those at the Fermi level are averaged over about 0.1 eV, so beside a steep edge they take in its tail.", "The rest of the states lies in shells that aren't named, such as most elements' outer s, or in no orbital, as between the atoms. Most metals' empty p shells aren't projected on, so their neighbours' counts and shares take in part of that weight."], "values": {"filled_shells": {"Ti 3d": {"electrons_per_atom": 3.0, "centre_eV": -1.5, "lower_mark_eV": -4.7, "upper_mark_eV": -0.2}, "Si 3p": {"electrons_per_atom": 3.1, "centre_eV": -3.28, "lower_mark_eV": -6.4, "upper_mark_eV": -1.4}}, "states_at_the_fermi_level_per_eV_per_atom": 0.75, "mean_states_per_eV_per_atom_in_ranges_from_the_fermi_level": {"−1.5 to 0 eV": 0.86, "−0.3 to 0 eV": 0.89, "0 to 0.3 eV": 0.65, "0 to 1.5 eV": 0.58}, "shares_at_the_fermi_level_percent": {"Ti 3d": 88, "Si 3p": 6, "the rest": 7}, "states_at_the_fermi_level_per_eV_per_atom_of_its_element": {"Ti 3d": 1.09, "Si 3p": 0.11}}, "structure": {"cell": {"a": 6.669, "c": 3.403}, "sites": [["Ti", "2a", 0, 0, 0], ["Ti", "4h", 0.1722, 0.6722, 0.5], ["Si", "4g", 0.3734, 0.8734, 0]], "relaxed_in": "r²SCAN", "starting_structure": "a calculated one from the Open Quantum Materials Database"}, "ground_state": {"method": "r²SCAN", "program": "our DFT code", "energy_above_hull_meV_per_atom": 13, "magnetic_order": "none"}, "notes_on_the_results": {"notes": ["Within 1.5 eV of the Fermi level the density of states, per eV and atom and averaged over about 0.1 eV, is highest (1.22) at −1.05 eV. It stays above half of that from −1.28 to +0.18 eV. Within 1.5 eV of the Fermi level it is lowest (0.30) at +0.80 eV."]}, "run_times": {"this_property": ["Our DFT code, r²SCAN single point with density of states (10 atoms, 360 k-points, 1,900-point k-mesh for the density of states): 14 s on 16 vCPUs (AMD EPYC)."]}}